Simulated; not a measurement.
{"material": "amorphous Ca₀.₆Be₀.₄O₁ on GaN", "family": "amorphous insulators on GaN and silicon carbide", "design": {"channel": "GaN", "host": "Ca", "guest": "Be", "share": 0.4, "nitrogen": 0}, "what": "one periodic stack of amorphous Ca₀.₆Be₀.₄O₁ and GaN(0001), with two interfaces", "formula": "Be26Ca39Ga120H18N120O74", "method": "Quenched from the melt with the learned potential PET-MAD, and partly relaxed in r²SCAN with the channel's inner planes held. The barriers use this stack's line-up, HSE06 edges for the channel, and dielectric-dependent PBE0 edges for the vibrating glass. The channel is two mirrored halves, whose backs are capped with hydrogen and face each other across a gap.", "check_against_measurements": {"summary": "Barriers for holes were compared with 18 photoemission values from three groups, mostly of simple oxides on GaN. A change of insulator within one group's values was 0.63 eV off, against 1.03 eV for predicting no change, but among the metal oxides alone it was hardly better than predicting no change. Barriers for electrons failed the same check (1.6 eV off, no better than no change), and oxynitrides, the interface's own dipole and the other properties are unchecked.", "properties": {"barrier for holes": {"bar": "missed, with an error in a change of 0.63 eV, where 0.5 was allowed and predicting no change gives 1.03", "least_change_taken_as_resolved": "0.65 eV"}}, "failed": {"barrier for electrons": "an error in a change of 1.63 eV, against a bar of 0.50 and 1.60 for predicting no change"}}, "known_limit": "Against 12 measured cases on GaN and SiC, ten of this method's conduction edges were within about 0.8 eV, as often high as low. MgO's was about 3 eV too low, and that of an oxide of Al and Ti 1.5 eV too high. So a change in the barrier for electrons between insulators was no better than predicting none.", "caveats": ["By our own rule, a cell is partly crystallised if its cations' strongest Bragg peak is over half a perfect crystal's. Glassy ones have 0.15 to 0.4 of it, and some lie between.", "The hybrid's gaps of these glasses can miss those of real films by about 2 eV either way. Silica's is 9.9 eV against a measured 8.9 (Afanas'ev and Stesmans, 2000), and MgO's barriers on GaN are 2.3 eV for holes and 0.1 for electrons, against a measured 1.2 and 2.8 (Supardan and colleagues, 2019)."], "quench_ps": 13.8, "partly_crystallised": false, "strongest_bragg_peak_of_the_cations": 0.159, "barriers_ev": {"electrons": 1.567, "holes": 1.035}, "r2scan_gap_at_one_k_point_ev": 2.146, "largest_force_left_ev_angstrom": 0.029, "structure_from_learned_potential": {"lattice_angstrom": [[9.567, 5.524, 0.0], [-9.567, 5.524, 0.0], [0.0, 0.0, 49.326]], "sites_fractional": [["Ga", 0.0031, 0.5025, 0.5663], ["Ga", 0.1696, 0.8303, 0.5706], ["Ga", 0.0042, 0.9988, 0.5665], ["Ga", 0.1641, 0.3274, 0.5653], ["Ga", 0.328, 0.6615, 0.57], ["Ga", 0.3277, 0.1703, 0.5724], ["Ga", 0.4929, 0.4992, 0.5695], ["Ga", 0.6644, 0.8325, 0.5687], ["Ga", 0.5004, 0.0119, 0.5719], ["Ga", 0.6696, 0.3373, 0.57], ["Ga", 0.8362, 0.6688, 0.5675], ["Ga", 0.8357, 0.1705, 0.5702], ["N", 0.1696, 0.6677, 0.5549], ["N", 0.3315, 0.005, 0.5581], ["N", 0.1686, 0.1639, 0.5537], ["N", 0.3307, 0.5001, 0.555], ["N", 0.4955, 0.8365, 0.5582], ["N", 0.4984, 0.3331, 0.558], ["N", 0.6643, 0.6639, 0.5564], ["N", 0.8335, 0.0003, 0.5563], ["N", 0.6681, 0.1698, 0.5566], ["N", 0.8342, 0.501, 0.5548], ["N", 0.0037, 0.831, 0.5553], ["N", 0.9995, 0.3341, 0.555], ["Ga", 0.1676, 0.6675, 0.5159], ["Ga", 0.3331, 0.0012, 0.5176], ["Ga", 0.1679, 0.1659, 0.5152], ["Ga", 0.3336, 0.501, 0.5158], ["Ga", 0.4987, 0.8342, 0.5174], ["Ga", 0.4993, 0.3326, 0.5173], ["Ga", 0.6661, 0.666, 0.5164], ["Ga", 0.8333, 0.0005, 0.5165], ["Ga", 0.6667, 0.1669, 0.5169], ["Ga", 0.8329, 0.4996, 0.5158], ["Ga", 0.0011, 0.8327, 0.516], ["Ga", 0.9992, 0.3329, 0.5157], ["N", 0.0, 0.5, 0.5032], ["N", 0.1667, 0.8333, 0.5032], ["N", 0.0, 0.0, 0.5032], ["N", 0.1667, 0.3333, 0.5032], ["N", 0.3333, 0.6667, 0.5032], ["N", 0.3333, 0.1667, 0.5032], ["N", 0.5, 0.5, 0.5032], ["N", 0.6667, 0.8333, 0.5032], ["N", 0.5, 0.0, 0.5032], ["N", 0.6667, 0.3333, 0.5032], ["N", 0.8333, 0.6667, 0.5032], ["N", 0.8333, 0.1667, 0.5032], ["Ga", 0.0, 0.5, 0.4635], ["Ga", 0.1667, 0.8333, 0.4635], ["Ga", 0.0, 0.0, 0.4635], ["Ga", 0.1667, 0.3333, 0.4635], ["Ga", 0.3333, 0.6667, 0.4635], ["Ga", 0.3333, 0.1667, 0.4635], ["Ga", 0.5, 0.5, 0.4635], ["Ga", 0.6667, 0.8333, 0.4635], ["Ga", 0.5, 0.0, 0.4635], ["Ga", 0.6667, 0.3333, 0.4635], ["Ga", 0.8333, 0.6667, 0.4635], ["Ga", 0.8333, 0.1667, 0.4635], ["N", 0.1667, 0.6667, 0.4505], ["N", 0.3333, 1.0, 0.4505], ["N", 0.1667, 0.1667, 0.4505], ["N", 0.3333, 0.5, 0.4505], ["N", 0.5, 0.8333, 0.4505], ["N", 0.5, 0.3333, 0.4505], ["N", 0.6667, 0.6667, 0.4505], ["N", 0.8333, 1.0, 0.4505], ["N", 0.6667, 0.1667, 0.4505], ["N", 0.8333, 0.5, 0.4505], ["N", 0.0, 0.8333, 0.4505], ["N", 1.0, 0.3333, 0.4505], ["Ga", 0.1667, 0.6667, 0.4109], ["Ga", 0.3333, 1.0, 0.4109], ["Ga", 0.1667, 0.1667, 0.4109], ["Ga", 0.3333, 0.5, 0.4109], ["Ga", 0.5, 0.8333, 0.4109], ["Ga", 0.5, 0.3333, 0.4109], ["Ga", 0.6667, 0.6667, 0.4109], ["Ga", 0.8333, 1.0, 0.4109], ["Ga", 0.6667, 0.1667, 0.4109], ["Ga", 0.8333, 0.5, 0.4109], ["Ga", 0.0, 0.8333, 0.4109], ["Ga", 1.0, 0.3333, 0.4109], ["N", 0.0, 0.5, 0.3979], ["N", 0.1667, 0.8333, 0.3979], ["N", 0.0, 0.0, 0.3979], ["N", 0.1667, 0.3333, 0.3979], ["N", 0.3333, 0.6667, 0.3979], ["N", 0.3333, 0.1667, 0.3979], ["N", 0.5, 0.5, 0.3979], ["N", 0.6667, 0.8333, 0.3979], ["N", 0.5, 0.0, 0.3979], ["N", 0.6667, 0.3333, 0.3979], ["N", 0.8333, 0.6667, 0.3979], ["N", 0.8333, 0.1667, 0.3979], ["Ga", 0.0, 0.5, 0.3582], ["Ga", 0.1667, 0.8333, 0.3582], ["Ga", 0.0, 0.0, 0.3582], ["Ga", 0.1667, 0.3333, 0.3582], ["Ga", 0.3333, 0.6667, 0.3582], ["Ga", 0.3333, 0.1667, 0.3582], ["Ga", 0.5, 0.5, 0.3582], ["Ga", 0.6667, 0.8333, 0.3582], ["Ga", 0.5, 0.0, 0.3582], ["Ga", 0.6667, 0.3333, 0.3582], ["Ga", 0.8333, 0.6667, 0.3582], ["Ga", 0.8333, 0.1667, 0.3582], ["N", 0.1667, 0.6667, 0.3452], ["N", 0.3333, 1.0, 0.3452], ["N", 0.1667, 0.1667, 0.3452], ["N", 0.3333, 0.5, 0.3452], ["N", 0.5, 0.8333, 0.3452], ["N", 0.5, 0.3333, 0.3452], ["N", 0.6667, 0.6667, 0.3452], ["N", 0.8333, 1.0, 0.3452], ["N", 0.6667, 0.1667, 0.3452], ["N", 0.8333, 0.5, 0.3452], ["N", 0.0, 0.8333, 0.3452], ["N", 1.0, 0.3333, 0.3452], ["H", 0.3333, 1.0, 0.3245], ["H", 0.1667, 0.1667, 0.3245], ["H", 0.3333, 0.5, 0.3245], ["H", 0.5, 0.8333, 0.3245], ["H", 0.6667, 0.6667, 0.3245], ["H", 0.6667, 0.1667, 0.3245], ["H", 0.8333, 0.5, 0.3245], ["H", 0.0, 0.8333, 0.3245], ["H", 1.0, 0.3333, 0.3245], ["Ga", 0.9998, 0.4994, 0.0001], ["Ga", 0.1746, 0.8324, 0.9988], ["Ga", 0.0027, 0.9973, 0.9981], ["Ga", 0.1645, 0.3366, 0.9982], ["Ga", 0.3374, 0.6627, 0.9993], ["Ga", 0.3328, 0.1657, 0.0077], ["Ga", 0.4967, 0.4961, 0.0019], ["Ga", 0.6674, 0.8312, 0.0068], ["Ga", 0.5053, 0.9998, 0.0019], ["Ga", 0.6628, 0.3312, 0.9985], ["Ga", 0.8356, 0.6604, 0.996], ["Ga", 0.8357, 0.1696, 0.9976], ["N", 0.1713, 0.6659, 0.0124], ["N", 0.336, 0.9999, 0.014], ["N", 0.1654, 0.1679, 0.0125], ["N", 0.3308, 0.4955, 0.014], ["N", 0.5003, 0.8297, 0.0145], ["N", 0.4999, 0.3319, 0.0146], ["N", 0.6694, 0.6639, 0.0122], ["N", 0.8356, 0.0006, 0.0119], ["N", 0.6705, 0.169, 0.0126], ["N", 0.8302, 0.4963, 0.0126], ["N", 0.0033, 0.8301, 0.0114], ["N", 0.9986, 0.3313, 0.0134], ["Ga", 0.167, 0.6661, 0.0521], ["Ga", 0.333, 0.9979, 0.0537], ["Ga", 0.1645, 0.1676, 0.0529], ["Ga", 0.3319, 0.499, 0.0527], ["Ga", 0.4983, 0.832, 0.0538], ["Ga", 0.5021, 0.3344, 0.0539], ["Ga", 0.6682, 0.665, 0.0529], ["Ga", 0.8356, 0.0028, 0.0526], ["Ga", 0.6686, 0.1683, 0.0521], ["Ga", 0.8332, 0.4998, 0.0519], ["Ga", 0.0002, 0.8321, 0.0513], ["Ga", 0.9998, 0.3334, 0.0523], ["N", 0.0, 0.5, 0.0656], ["N", 0.1667, 0.8333, 0.0656], ["N", 0.0, 0.0, 0.0656], ["N", 0.1667, 0.3333, 0.0656], ["N", 0.3333, 0.6667, 0.0656], ["N", 0.3333, 0.1667, 0.0656], ["N", 0.5, 0.5, 0.0656], ["N", 0.6667, 0.8333, 0.0656], ["N", 0.5, 0.0, 0.0656], ["N", 0.6667, 0.3333, 0.0656], ["N", 0.8333, 0.6667, 0.0656], ["N", 0.8333, 0.1667, 0.0656], ["Ga", 0.0, 0.5, 0.1053], ["Ga", 0.1667, 0.8333, 0.1053], ["Ga", 0.0, 0.0, 0.1053], ["Ga", 0.1667, 0.3333, 0.1053], ["Ga", 0.3333, 0.6667, 0.1053], ["Ga", 0.3333, 0.1667, 0.1053], ["Ga", 0.5, 0.5, 0.1053], ["Ga", 0.6667, 0.8333, 0.1053], ["Ga", 0.5, 0.0, 0.1053], ["Ga", 0.6667, 0.3333, 0.1053], ["Ga", 0.8333, 0.6667, 0.1053], ["Ga", 0.8333, 0.1667, 0.1053], ["N", 0.1667, 0.6667, 0.1183], ["N", 0.3333, 1.0, 0.1183], ["N", 0.1667, 0.1667, 0.1183], ["N", 0.3333, 0.5, 0.1183], ["N", 0.5, 0.8333, 0.1183], ["N", 0.5, 0.3333, 0.1183], ["N", 0.6667, 0.6667, 0.1183], ["N", 0.8333, 1.0, 0.1183], ["N", 0.6667, 0.1667, 0.1183], ["N", 0.8333, 0.5, 0.1183], ["N", 0.0, 0.8333, 0.1183], ["N", 1.0, 0.3333, 0.1183], ["Ga", 0.1667, 0.6667, 0.158], ["Ga", 0.3333, 1.0, 0.158], ["Ga", 0.1667, 0.1667, 0.158], ["Ga", 0.3333, 0.5, 0.158], ["Ga", 0.5, 0.8333, 0.158], ["Ga", 0.5, 0.3333, 0.158], ["Ga", 0.6667, 0.6667, 0.158], ["Ga", 0.8333, 1.0, 0.158], ["Ga", 0.6667, 0.1667, 0.158], ["Ga", 0.8333, 0.5, 0.158], ["Ga", 0.0, 0.8333, 0.158], ["Ga", 1.0, 0.3333, 0.158], ["N", 0.0, 0.5, 0.1709], ["N", 0.1667, 0.8333, 0.1709], ["N", 0.0, 0.0, 0.1709], ["N", 0.1667, 0.3333, 0.1709], ["N", 0.3333, 0.6667, 0.1709], ["N", 0.3333, 0.1667, 0.1709], ["N", 0.5, 0.5, 0.1709], ["N", 0.6667, 0.8333, 0.1709], ["N", 0.5, 0.0, 0.1709], ["N", 0.6667, 0.3333, 0.1709], ["N", 0.8333, 0.6667, 0.1709], ["N", 0.8333, 0.1667, 0.1709], ["Ga", 0.0, 0.5, 0.2106], ["Ga", 0.1667, 0.8333, 0.2106], ["Ga", 0.0, 0.0, 0.2106], ["Ga", 0.1667, 0.3333, 0.2106], ["Ga", 0.3333, 0.6667, 0.2106], ["Ga", 0.3333, 0.1667, 0.2106], ["Ga", 0.5, 0.5, 0.2106], ["Ga", 0.6667, 0.8333, 0.2106], ["Ga", 0.5, 0.0, 0.2106], ["Ga", 0.6667, 0.3333, 0.2106], ["Ga", 0.8333, 0.6667, 0.2106], ["Ga", 0.8333, 0.1667, 0.2106], ["N", 0.1667, 0.6667, 0.2236], ["N", 0.3333, 1.0, 0.2236], ["N", 0.1667, 0.1667, 0.2236], ["N", 0.3333, 0.5, 0.2236], ["N", 0.5, 0.8333, 0.2236], ["N", 0.5, 0.3333, 0.2236], ["N", 0.6667, 0.6667, 0.2236], ["N", 0.8333, 1.0, 0.2236], ["N", 0.6667, 0.1667, 0.2236], ["N", 0.8333, 0.5, 0.2236], ["N", 0.0, 0.8333, 0.2236], ["N", 1.0, 0.3333, 0.2236], ["H", 0.3333, 1.0, 0.2443], ["H", 0.1667, 0.1667, 0.2443], ["H", 0.3333, 0.5, 0.2443], ["H", 0.5, 0.8333, 0.2443], ["H", 0.6667, 0.6667, 0.2443], ["H", 0.6667, 0.1667, 0.2443], ["H", 0.8333, 0.5, 0.2443], ["H", 0.0, 0.8333, 0.2443], ["H", 1.0, 0.3333, 0.2443], ["O", 0.2167, 0.8495, 0.9622], ["Ca", 0.7519, 0.9543, 0.8055], ["Be", 0.8027, 0.4477, 0.8091], ["Be", 0.1276, 0.1426, 0.6178], ["Ca", 0.1759, 0.5742, 0.7678], ["Be", 0.0559, 0.224, 0.7803], ["Ca", 0.0896, 0.8886, 0.8639], ["Ca", 0.8525, 0.9591, 0.7431], ["O", 0.2761, 0.5255, 0.8043], ["Ca", 0.1717, 0.7737, 0.6904], ["Ca", 0.6528, 0.8228, 0.6778], ["Ca", 0.1236, 0.0988, 0.8173], ["O", 0.2814, 0.7475, 0.9002], ["Be", 0.8556, 0.5159, 0.6068], ["O", 0.4084, 0.0022, 0.9224], ["Ca", 0.918, 0.1607, 0.6756], ["Be", 0.3251, 0.9029, 0.8992], ["O", 0.7033, 0.7824, 0.7175], ["O", 0.1379, 0.3461, 0.9616], ["O", 0.9426, 0.8215, 0.8999], ["O", 0.1616, 0.786, 0.7742], ["O", 0.451, 0.4936, 0.6068], ["O", 0.3822, 0.0436, 0.7852], ["O", 0.2982, 0.6349, 0.6085], ["O", 0.9547, 0.5681, 0.6917], ["O", 0.4768, 0.4705, 0.9652], ["Ca", 0.2534, 0.4743, 0.8485], ["Ca", 0.0586, 0.3721, 0.6267], ["O", 0.6662, 0.7486, 0.8393], ["O", 0.4855, 0.4841, 0.7831], ["Be", 0.974, 0.1589, 0.8679], ["Ca", 0.533, 0.0364, 0.7541], ["O", 0.2073, 0.9406, 0.6625], ["O", 0.6938, 0.4994, 0.726], ["O", 0.3075, 0.1971, 0.611], ["O", 0.6559, 0.8155, 0.6057], ["O", 0.999, 0.3004, 0.8546], ["Be", 0.3991, 0.3094, 0.8476], ["Ca", 0.1908, 0.9987, 0.751], ["O", 0.7278, 0.2377, 0.9006], ["O", 0.122, 0.1348, 0.7721], ["Ca", 0.2988, 0.5348, 0.6824], ["O", 0.5748, 0.2546, 0.6701], ["O", 0.5098, 0.045, 0.6092], ["Ca", 0.0225, 0.8306, 0.9419], ["O", 0.4094, 0.5474, 0.9186], ["Be", 0.9885, 0.3459, 0.9532], ["O", 0.4612, 0.3346, 0.9212], ["O", 0.7041, 0.0184, 0.6571], ["O", 0.9147, 0.3538, 0.6638], ["O", 0.0703, 0.3419, 0.7628], ["O", 0.1606, 0.2908, 0.6013], ["Be", 0.421, 0.4237, 0.9043], ["O", 0.9603, 0.176, 0.8059], ["O", 0.3985, 0.3934, 0.8731], ["O", 0.322, 0.3216, 0.8222], ["Ca", 0.113, 0.0372, 0.6884], ["Be", 0.9462, 0.2801, 0.8246], ["Ca", 0.6968, 0.6318, 0.8036], ["O", 0.3688, 0.6454, 0.9637], ["O", 0.6565, 0.2554, 0.7414], ["O", 0.8559, 0.1847, 0.607], ["O", 0.0008, 0.0441, 0.8568], ["Ca", 0.8467, 0.2761, 0.769], ["O", 0.82, 0.7855, 0.658], ["O", 0.6189, 0.3284, 0.9626], ["Ca", 0.4791, 0.32, 0.7043], ["Ca", 0.6376, 0.5445, 0.8625], ["O", 0.3131, 0.9832, 0.8752], ["Ca", 0.1905, 0.2824, 0.7336], ["O", 0.502, 0.255, 0.8447], ["Ca", 0.8102, 0.4421, 0.9346], ["Ca", 0.9393, 0.6954, 0.7596], ["Ca", 0.3911, 0.1044, 0.6408], ["Ca", 0.8343, 0.6939, 0.6987], ["O", 0.0294, 0.9974, 0.6032], ["O", 0.9223, 0.4852, 0.743], ["Be", 0.8151, 0.6735, 0.9015], ["Ca", 0.4247, 0.0128, 0.8353], ["Ca", 0.5641, 0.5948, 0.7415], ["O", 0.3883, 0.461, 0.7137], ["O", 0.5022, 0.9766, 0.9663], ["O", 0.5599, 0.8275, 0.9045], ["O", 0.1323, 0.6166, 0.6512], ["Be", 0.1591, 0.6563, 0.6184], ["O", 0.7146, 0.3792, 0.6064], ["O", 0.8888, 0.1168, 0.896], ["Ca", 0.7573, 0.344, 0.6981], ["O", 0.186, 0.9294, 0.822], ["O", 0.8513, 0.6546, 0.6053], ["O", 0.474, 0.6737, 0.652], ["Ca", 0.7053, 0.2103, 0.6346], ["Be", 0.3573, 0.451, 0.8004], ["O", 0.9971, 0.4866, 0.9632], ["O", 0.782, 0.5271, 0.8322], ["Be", 0.7364, 0.4209, 0.7482], ["Ca", 0.6345, 0.0334, 0.9294], ["O", 0.9942, 0.1242, 0.7124], ["Be", 0.0223, 0.5438, 0.7189], ["O", 0.0028, 0.5234, 0.6045], ["Be", 0.3749, 0.5638, 0.6285], ["O", 0.0173, 0.0043, 0.9618], ["O", 0.0341, 0.8387, 0.7207], ["Be", 0.2362, 0.9035, 0.795], ["O", 0.1805, 0.6029, 0.7178], ["Be", 0.5196, 0.3738, 0.9498], ["Be", 0.5503, 0.6849, 0.909], ["O", 0.0584, 0.1287, 0.6475], ["Be", 0.3106, 0.3521, 0.617], ["O", 0.7192, 0.0357, 0.766], ["Be", 0.5408, 0.7824, 0.8424], ["O", 0.2781, 0.4196, 0.6436], ["Ca", 0.0324, 0.161, 0.9338], ["O", 0.8242, 0.805, 0.7776], ["O", 0.9937, 0.3623, 0.92], ["O", 0.74, 0.4533, 0.781], ["Ca", 0.8438, 0.991, 0.6247], ["O", 0.5702, 0.9245, 0.831], ["Ca", 0.1958, 0.5802, 0.9323], ["Ca", 0.4896, 0.2875, 0.7942], ["O", 0.8641, 0.352, 0.8153], ["Ca", 0.03, 0.8357, 0.6314], ["Ca", 0.6612, 0.6354, 0.6272], ["Ca", 0.7834, 0.8877, 0.8797], ["Be", 0.4145, 0.7551, 0.8878], ["Be", 0.8718, 0.2455, 0.9038], ["O", 0.4161, 0.6875, 0.8611], ["O", 0.8089, 0.5375, 0.8932], ["Ca", 0.4895, 0.1917, 0.8939], ["Be", 0.9999, 0.5138, 0.6668], ["O", 0.8431, 0.6478, 0.9597], ["O", 0.2882, 0.1467, 0.7191], ["Ca", 0.8336, 0.3991, 0.8627], ["O", 0.6722, 0.6685, 0.9003], ["Ca", 0.4915, 0.8489, 0.6254], ["Be", 0.413, 0.5481, 0.9506], ["O", 0.1839, 0.8026, 0.6071], ["O", 0.8528, 0.188, 0.9603], ["Be", 0.3681, 0.9391, 0.9508]]}, "structure_after_r2scan": {"lattice_angstrom": [[9.567, 5.524, 0.0], [-9.567, 5.524, 0.0], [0.0, 0.0, 49.326]], "sites_fractional": [["Ga", 0.0026, 0.5023, 0.5663], ["Ga", 0.1695, 0.8299, 0.5706], ["Ga", 0.0032, 0.9987, 0.5669], ["Ga", 0.1633, 0.3275, 0.5653], ["Ga", 0.3274, 0.6608, 0.57], ["Ga", 0.3268, 0.1702, 0.5722], ["Ga", 0.4926, 0.499, 0.5693], ["Ga", 0.6643, 0.8318, 0.5684], ["Ga", 0.4993, 0.0104, 0.5712], ["Ga", 0.6684, 0.3365, 0.5694], ["Ga", 0.8349, 0.6679, 0.5674], ["Ga", 0.8343, 0.1698, 0.5701], ["N", 0.1692, 0.6675, 0.5549], ["N", 0.3305, 0.0046, 0.5579], ["N", 0.1675, 0.1636, 0.5538], ["N", 0.3302, 0.4998, 0.555], ["N", 0.4949, 0.8354, 0.558], ["N", 0.4973, 0.3328, 0.5577], ["N", 0.6637, 0.6632, 0.5562], ["N", 0.8332, 0.0002, 0.5563], ["N", 0.6672, 0.1692, 0.5563], ["N", 0.8341, 0.5012, 0.5546], ["N", 0.0031, 0.831, 0.5556], ["N", 0.9986, 0.3338, 0.555], ["Ga", 0.1677, 0.6675, 0.516], ["Ga", 0.3328, 0.0012, 0.5176], ["Ga", 0.1678, 0.1658, 0.5153], ["Ga", 0.3334, 0.501, 0.5159], ["Ga", 0.4985, 0.834, 0.5174], ["Ga", 0.4991, 0.3325, 0.5173], ["Ga", 0.6661, 0.6659, 0.5163], ["Ga", 0.8334, 0.0006, 0.5166], ["Ga", 0.6667, 0.1668, 0.5168], ["Ga", 0.8331, 0.4998, 0.5157], ["Ga", 0.0011, 0.8328, 0.5162], ["Ga", 0.9991, 0.333, 0.5157], ["N", 0.0, 0.5, 0.5032], ["N", 0.1667, 0.8333, 0.5032], ["N", 0.0, 0.0, 0.5032], ["N", 0.1667, 0.3333, 0.5032], ["N", 0.3333, 0.6667, 0.5032], ["N", 0.3333, 0.1667, 0.5032], ["N", 0.5, 0.5, 0.5032], ["N", 0.6667, 0.8333, 0.5032], ["N", 0.5, 0.0, 0.5032], ["N", 0.6667, 0.3333, 0.5032], ["N", 0.8333, 0.6667, 0.5032], ["N", 0.8333, 0.1667, 0.5032], ["Ga", 0.0, 0.5, 0.4635], ["Ga", 0.1667, 0.8333, 0.4635], ["Ga", 0.0, 0.0, 0.4635], ["Ga", 0.1667, 0.3333, 0.4635], ["Ga", 0.3333, 0.6667, 0.4635], ["Ga", 0.3333, 0.1667, 0.4635], ["Ga", 0.5, 0.5, 0.4635], ["Ga", 0.6667, 0.8333, 0.4635], ["Ga", 0.5, 0.0, 0.4635], ["Ga", 0.6667, 0.3333, 0.4635], ["Ga", 0.8333, 0.6667, 0.4635], ["Ga", 0.8333, 0.1667, 0.4635], ["N", 0.1667, 0.6667, 0.4505], ["N", 0.3333, 1.0, 0.4505], ["N", 0.1667, 0.1667, 0.4505], ["N", 0.3333, 0.5, 0.4505], ["N", 0.5, 0.8333, 0.4505], ["N", 0.5, 0.3333, 0.4505], ["N", 0.6667, 0.6667, 0.4505], ["N", 0.8333, 1.0, 0.4505], ["N", 0.6667, 0.1667, 0.4505], ["N", 0.8333, 0.5, 0.4505], ["N", 0.0, 0.8333, 0.4505], ["N", 1.0, 0.3333, 0.4505], ["Ga", 0.1667, 0.6667, 0.4109], ["Ga", 0.3333, 1.0, 0.4109], ["Ga", 0.1667, 0.1667, 0.4109], ["Ga", 0.3333, 0.5, 0.4109], ["Ga", 0.5, 0.8333, 0.4109], ["Ga", 0.5, 0.3333, 0.4109], ["Ga", 0.6667, 0.6667, 0.4109], ["Ga", 0.8333, 1.0, 0.4109], ["Ga", 0.6667, 0.1667, 0.4109], ["Ga", 0.8333, 0.5, 0.4109], ["Ga", 0.0, 0.8333, 0.4109], ["Ga", 1.0, 0.3333, 0.4109], ["N", 0.0, 0.5, 0.3979], ["N", 0.1667, 0.8333, 0.3979], ["N", 0.0, 0.0, 0.3979], ["N", 0.1667, 0.3333, 0.3979], ["N", 0.3333, 0.6667, 0.3979], ["N", 0.3333, 0.1667, 0.3979], ["N", 0.5, 0.5, 0.3979], ["N", 0.6667, 0.8333, 0.3979], ["N", 0.5, 0.0, 0.3979], ["N", 0.6667, 0.3333, 0.3979], ["N", 0.8333, 0.6667, 0.3979], ["N", 0.8333, 0.1667, 0.3979], ["Ga", 0.0, 0.5, 0.3582], ["Ga", 0.1667, 0.8333, 0.3582], ["Ga", 0.0, 0.0, 0.3582], ["Ga", 0.1667, 0.3333, 0.3582], ["Ga", 0.3333, 0.6667, 0.3582], ["Ga", 0.3333, 0.1667, 0.3582], ["Ga", 0.5, 0.5, 0.3582], ["Ga", 0.6667, 0.8333, 0.3582], ["Ga", 0.5, 0.0, 0.3582], ["Ga", 0.6667, 0.3333, 0.3582], ["Ga", 0.8333, 0.6667, 0.3582], ["Ga", 0.8333, 0.1667, 0.3582], ["N", 0.1667, 0.6667, 0.3452], ["N", 0.3333, 1.0, 0.3452], ["N", 0.1667, 0.1667, 0.3452], ["N", 0.3333, 0.5, 0.3452], ["N", 0.5, 0.8333, 0.3452], ["N", 0.5, 0.3333, 0.3452], ["N", 0.6667, 0.6667, 0.3452], ["N", 0.8333, 1.0, 0.3452], ["N", 0.6667, 0.1667, 0.3452], ["N", 0.8333, 0.5, 0.3452], ["N", 0.0, 0.8333, 0.3452], ["N", 1.0, 0.3333, 0.3452], ["H", 0.3333, 1.0, 0.3245], ["H", 0.1667, 0.1667, 0.3245], ["H", 0.3333, 0.5, 0.3245], ["H", 0.5, 0.8333, 0.3245], ["H", 0.6667, 0.6667, 0.3245], ["H", 0.6667, 0.1667, 0.3245], ["H", 0.8333, 0.5, 0.3245], ["H", 0.0, 0.8333, 0.3245], ["H", 1.0, 0.3333, 0.3245], ["Ga", 0.9994, 0.5008, 0.9999], ["Ga", 0.1744, 0.8339, 0.9984], ["Ga", 0.0026, 0.9989, 0.9978], ["Ga", 0.164, 0.338, 0.9978], ["Ga", 0.3371, 0.6642, 0.9994], ["Ga", 0.333, 0.1673, 0.0073], ["Ga", 0.4966, 0.4978, 0.0016], ["Ga", 0.6674, 0.8328, 0.0065], ["Ga", 0.5052, 0.0009, 0.0014], ["Ga", 0.6633, 0.3335, 0.9982], ["Ga", 0.8366, 0.6628, 0.9958], ["Ga", 0.8355, 0.1715, 0.9973], ["N", 0.171, 0.6674, 0.0123], ["N", 0.3363, 0.0013, 0.0137], ["N", 0.1656, 0.1693, 0.0122], ["N", 0.3308, 0.4966, 0.0139], ["N", 0.5003, 0.8312, 0.0144], ["N", 0.5003, 0.3337, 0.0143], ["N", 0.6698, 0.6655, 0.0121], ["N", 0.8357, 0.0024, 0.0117], ["N", 0.6701, 0.1705, 0.0123], ["N", 0.8305, 0.4983, 0.0124], ["N", 0.0038, 0.8321, 0.0113], ["N", 0.9987, 0.333, 0.0133], ["Ga", 0.1669, 0.6663, 0.0519], ["Ga", 0.333, 0.9981, 0.0534], ["Ga", 0.1645, 0.1678, 0.0526], ["Ga", 0.3317, 0.499, 0.0526], ["Ga", 0.4982, 0.8323, 0.0536], ["Ga", 0.5021, 0.3346, 0.0537], ["Ga", 0.6683, 0.6651, 0.0527], ["Ga", 0.8356, 0.003, 0.0524], ["Ga", 0.6686, 0.1686, 0.0519], ["Ga", 0.8332, 0.5, 0.0517], ["Ga", 0.0002, 0.8324, 0.0511], ["Ga", 0.9998, 0.3336, 0.0521], ["N", 0.0, 0.5, 0.0656], ["N", 0.1667, 0.8333, 0.0656], ["N", 0.0, 0.0, 0.0656], ["N", 0.1667, 0.3333, 0.0656], ["N", 0.3333, 0.6667, 0.0656], ["N", 0.3333, 0.1667, 0.0656], ["N", 0.5, 0.5, 0.0656], ["N", 0.6667, 0.8333, 0.0656], ["N", 0.5, 0.0, 0.0656], ["N", 0.6667, 0.3333, 0.0656], ["N", 0.8333, 0.6667, 0.0656], ["N", 0.8333, 0.1667, 0.0656], ["Ga", 0.0, 0.5, 0.1053], ["Ga", 0.1667, 0.8333, 0.1053], ["Ga", 0.0, 0.0, 0.1053], ["Ga", 0.1667, 0.3333, 0.1053], ["Ga", 0.3333, 0.6667, 0.1053], ["Ga", 0.3333, 0.1667, 0.1053], ["Ga", 0.5, 0.5, 0.1053], ["Ga", 0.6667, 0.8333, 0.1053], ["Ga", 0.5, 0.0, 0.1053], ["Ga", 0.6667, 0.3333, 0.1053], ["Ga", 0.8333, 0.6667, 0.1053], ["Ga", 0.8333, 0.1667, 0.1053], ["N", 0.1667, 0.6667, 0.1183], ["N", 0.3333, 1.0, 0.1183], ["N", 0.1667, 0.1667, 0.1183], ["N", 0.3333, 0.5, 0.1183], ["N", 0.5, 0.8333, 0.1183], ["N", 0.5, 0.3333, 0.1183], ["N", 0.6667, 0.6667, 0.1183], ["N", 0.8333, 1.0, 0.1183], ["N", 0.6667, 0.1667, 0.1183], ["N", 0.8333, 0.5, 0.1183], ["N", 0.0, 0.8333, 0.1183], ["N", 1.0, 0.3333, 0.1183], ["Ga", 0.1667, 0.6667, 0.158], ["Ga", 0.3333, 1.0, 0.158], ["Ga", 0.1667, 0.1667, 0.158], ["Ga", 0.3333, 0.5, 0.158], ["Ga", 0.5, 0.8333, 0.158], ["Ga", 0.5, 0.3333, 0.158], ["Ga", 0.6667, 0.6667, 0.158], ["Ga", 0.8333, 1.0, 0.158], ["Ga", 0.6667, 0.1667, 0.158], ["Ga", 0.8333, 0.5, 0.158], ["Ga", 0.0, 0.8333, 0.158], ["Ga", 1.0, 0.3333, 0.158], ["N", 0.0, 0.5, 0.1709], ["N", 0.1667, 0.8333, 0.1709], ["N", 0.0, 0.0, 0.1709], ["N", 0.1667, 0.3333, 0.1709], ["N", 0.3333, 0.6667, 0.1709], ["N", 0.3333, 0.1667, 0.1709], ["N", 0.5, 0.5, 0.1709], ["N", 0.6667, 0.8333, 0.1709], ["N", 0.5, 0.0, 0.1709], ["N", 0.6667, 0.3333, 0.1709], ["N", 0.8333, 0.6667, 0.1709], ["N", 0.8333, 0.1667, 0.1709], ["Ga", 0.0, 0.5, 0.2106], ["Ga", 0.1667, 0.8333, 0.2106], ["Ga", 0.0, 0.0, 0.2106], ["Ga", 0.1667, 0.3333, 0.2106], ["Ga", 0.3333, 0.6667, 0.2106], ["Ga", 0.3333, 0.1667, 0.2106], ["Ga", 0.5, 0.5, 0.2106], ["Ga", 0.6667, 0.8333, 0.2106], ["Ga", 0.5, 0.0, 0.2106], ["Ga", 0.6667, 0.3333, 0.2106], ["Ga", 0.8333, 0.6667, 0.2106], ["Ga", 0.8333, 0.1667, 0.2106], ["N", 0.1667, 0.6667, 0.2236], ["N", 0.3333, 1.0, 0.2236], ["N", 0.1667, 0.1667, 0.2236], ["N", 0.3333, 0.5, 0.2236], ["N", 0.5, 0.8333, 0.2236], ["N", 0.5, 0.3333, 0.2236], ["N", 0.6667, 0.6667, 0.2236], ["N", 0.8333, 1.0, 0.2236], ["N", 0.6667, 0.1667, 0.2236], ["N", 0.8333, 0.5, 0.2236], ["N", 0.0, 0.8333, 0.2236], ["N", 1.0, 0.3333, 0.2236], ["H", 0.3333, 1.0, 0.2443], ["H", 0.1667, 0.1667, 0.2443], ["H", 0.3333, 0.5, 0.2443], ["H", 0.5, 0.8333, 0.2443], ["H", 0.6667, 0.6667, 0.2443], ["H", 0.6667, 0.1667, 0.2443], ["H", 0.8333, 0.5, 0.2443], ["H", 0.0, 0.8333, 0.2443], ["H", 1.0, 0.3333, 0.2443], ["O", 0.2153, 0.8527, 0.9617], ["Ca", 0.7673, 0.9776, 0.8094], ["Be", 0.7991, 0.4623, 0.8074], ["Be", 0.1205, 0.1453, 0.618], ["Ca", 0.1796, 0.5877, 0.7664], ["Be", 0.0751, 0.2569, 0.7785], ["Ca", 0.0846, 0.8993, 0.8621], ["Ca", 0.844, 0.9597, 0.7451], ["O", 0.2606, 0.5217, 0.8036], ["Ca", 0.1621, 0.781, 0.6915], ["Ca", 0.6486, 0.8184, 0.6794], ["Ca", 0.1165, 0.1051, 0.8141], ["O", 0.2764, 0.7563, 0.9006], ["Be", 0.8536, 0.5137, 0.6065], ["O", 0.4071, 0.0114, 0.9224], ["Ca", 0.8983, 0.1593, 0.6763], ["Be", 0.3192, 0.9118, 0.8993], ["O", 0.6933, 0.7755, 0.7203], ["O", 0.136, 0.3468, 0.9613], ["O", 0.9415, 0.8352, 0.8988], ["O", 0.1861, 0.8126, 0.7721], ["O", 0.4509, 0.4936, 0.6065], ["O", 0.3926, 0.0675, 0.7862], ["O", 0.2982, 0.6354, 0.6085], ["O", 0.946, 0.5705, 0.6911], ["O", 0.4767, 0.4757, 0.9649], ["Ca", 0.2501, 0.4821, 0.8484], ["Ca", 0.0537, 0.3675, 0.6276], ["O", 0.6577, 0.7541, 0.8392], ["O", 0.4827, 0.4993, 0.7835], ["Be", 0.9638, 0.1659, 0.8657], ["Ca", 0.5389, 0.0463, 0.7568], ["O", 0.1911, 0.9373, 0.662], ["O", 0.6698, 0.4813, 0.7225], ["O", 0.3043, 0.1971, 0.6109], ["O", 0.6574, 0.8139, 0.6052], ["O", 0.994, 0.3114, 0.8536], ["Be", 0.3938, 0.3162, 0.8484], ["Ca", 0.2019, 0.0243, 0.7487], ["O", 0.7292, 0.2485, 0.9], ["O", 0.1453, 0.1701, 0.7703], ["Ca", 0.2887, 0.5491, 0.6802], ["O", 0.5613, 0.2492, 0.667], ["O", 0.506, 0.0412, 0.6084], ["Ca", 0.0233, 0.8361, 0.9407], ["O", 0.4078, 0.5552, 0.9185], ["Be", 0.9882, 0.3494, 0.9529], ["O", 0.4738, 0.3507, 0.9204], ["O", 0.6894, 0.0091, 0.657], ["O", 0.9034, 0.354, 0.6634], ["O", 0.0725, 0.3598, 0.7587], ["O", 0.1588, 0.2928, 0.6014], ["Be", 0.4206, 0.4323, 0.9043], ["O", 0.9738, 0.2057, 0.8034], ["O", 0.3902, 0.3999, 0.8735], ["O", 0.3213, 0.3297, 0.8225], ["Ca", 0.0894, 0.0304, 0.6868], ["Be", 0.9541, 0.3037, 0.8229], ["Ca", 0.6978, 0.6527, 0.8026], ["O", 0.3655, 0.6482, 0.9637], ["O", 0.6712, 0.2597, 0.7416], ["O", 0.8505, 0.1821, 0.6068], ["O", 0.977, 0.0464, 0.8521], ["Ca", 0.8517, 0.2851, 0.7686], ["O", 0.8186, 0.7875, 0.6596], ["O", 0.6222, 0.335, 0.9622], ["Ca", 0.4521, 0.3293, 0.6949], ["Ca", 0.6325, 0.5504, 0.8621], ["O", 0.3051, 0.9909, 0.8753], ["Ca", 0.176, 0.2884, 0.7294], ["O", 0.5026, 0.2677, 0.8461], ["Ca", 0.8108, 0.4496, 0.9335], ["Ca", 0.9581, 0.7199, 0.7627], ["Ca", 0.3767, 0.0896, 0.6392], ["Ca", 0.8279, 0.6914, 0.7011], ["O", 0.0246, 0.9983, 0.6038], ["O", 0.9195, 0.5077, 0.7435], ["Be", 0.8148, 0.6855, 0.9005], ["Ca", 0.4243, 0.0234, 0.836], ["Ca", 0.5436, 0.5755, 0.7399], ["O", 0.3733, 0.469, 0.7106], ["O", 0.5012, 0.9771, 0.9657], ["O", 0.5551, 0.835, 0.9039], ["O", 0.1294, 0.6132, 0.6514], ["Be", 0.1578, 0.655, 0.6185], ["O", 0.7134, 0.3778, 0.6056], ["O", 0.8891, 0.1262, 0.8947], ["Ca", 0.737, 0.3424, 0.6974], ["O", 0.1869, 0.9413, 0.8206], ["O", 0.8463, 0.6512, 0.6053], ["O", 0.4774, 0.6744, 0.6513], ["Ca", 0.6968, 0.2097, 0.6337], ["Be", 0.351, 0.4562, 0.8004], ["O", 0.9955, 0.4891, 0.9631], ["O", 0.7725, 0.5365, 0.8308], ["Be", 0.7355, 0.4279, 0.7472], ["Ca", 0.6332, 0.0429, 0.9289], ["O", 0.9731, 0.1146, 0.7121], ["Be", 0.0147, 0.5528, 0.7187], ["O", 0.0014, 0.5225, 0.6044], ["Be", 0.3756, 0.5637, 0.6281], ["O", 0.0152, 0.0064, 0.9614], ["O", 0.0313, 0.8458, 0.7217], ["Be", 0.2493, 0.9265, 0.7939], ["O", 0.1737, 0.6118, 0.7169], ["Be", 0.5248, 0.3836, 0.9495], ["Be", 0.5477, 0.6935, 0.9088], ["O", 0.0475, 0.1385, 0.6473], ["Be", 0.3099, 0.3521, 0.6169], ["O", 0.72, 0.0396, 0.7689], ["Be", 0.5387, 0.7954, 0.8431], ["O", 0.2799, 0.4209, 0.6436], ["Ca", 0.0255, 0.1619, 0.9334], ["O", 0.8581, 0.8408, 0.7822], ["O", 0.9933, 0.3681, 0.9199], ["O", 0.7329, 0.4678, 0.7797], ["Ca", 0.8387, 0.9908, 0.6253], ["O", 0.5793, 0.9448, 0.8341], ["Ca", 0.1936, 0.5884, 0.9326], ["Ca", 0.4936, 0.3056, 0.7958], ["O", 0.8686, 0.3734, 0.8136], ["Ca", 0.0219, 0.8293, 0.6309], ["Ca", 0.6582, 0.6356, 0.628], ["Ca", 0.7769, 0.8965, 0.879], ["Be", 0.4085, 0.7635, 0.8876], ["Be", 0.8728, 0.2549, 0.9029], ["O", 0.407, 0.6992, 0.8602], ["O", 0.813, 0.5514, 0.8921], ["Ca", 0.4892, 0.1993, 0.8938], ["Be", 0.9927, 0.5141, 0.6669], ["O", 0.8465, 0.6541, 0.9594], ["O", 0.2748, 0.1563, 0.7137], ["Ca", 0.8271, 0.4078, 0.8612], ["O", 0.6698, 0.6774, 0.8999], ["Ca", 0.4959, 0.8501, 0.6253], ["Be", 0.4105, 0.5522, 0.9504], ["O", 0.1817, 0.8021, 0.6072], ["O", 0.8519, 0.191, 0.9599], ["Be", 0.3672, 0.943, 0.9505]]}, "definitions": "The barrier for holes is the channel's valence edge less the insulator's, and that for electrons is the insulator's conduction edge less the channel's. By our own rule, the glass's valence edge passes over one filled level for every 20 anions, which in oxides usually puts it 0.2 to 0.7 eV under the highest, and with nitrogen can put it further. Its conduction edge passes over up to as many empty levels that are spread over fewer than ten atoms.", "run_times": ["r²SCAN and HSE06 on the channel's crystal (4 atoms): 11 s on 16 vCPUs (Intel Xeon).", "melt, quench and vibrations of the glass with PET-MAD, 6 runs (126 atoms): 2,873 to 4,434 s each on 4 vCPUs (AMD EPYC).", "r²SCAN relaxation of the glass in the DFT code, 6 runs (126 atoms): 297 to 685 s each on 16 vCPUs (Intel Xeon).", "levels of the glass in the DFT code, once with HSE06 and twice with dielectric-dependent PBE0, 6 runs (126 atoms): 255 to 727 s each on 16 vCPUs (Intel Xeon).", "melt and quench of the insulator on the channel with PET-MAD, 10 runs (307 atoms): 1,385 to 1,849 s each on 16 vCPUs (AMD EPYC).", "r²SCAN relaxation of the stack in the DFT code, 10 runs (397 atoms): 502 to 1,401 s each on 16 vCPUs (Intel Xeon)."]}